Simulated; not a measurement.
{"property": "how strain changes a hop's barrier", "host": "In0.5Ga0.5As ordered in (001) planes", "formula": "InGaAs2", "defect": "an interstitial Ru", "symbol": "Ru_i", "method": "Plane-wave PAW DFT, in a supercell of 256 sites with one k-point away from Γ, Gaussian smearing of 0.01 eV and no symmetry, at 0 K and without vibrations, dispersion or spin–orbit coupling. The starts are the lowest form and the highest saddle of the lowest path for long-range travel that a search with elastic bands had found in r²SCAN, without strain and with an older build. r²SCAN relaxed the atoms to 0.005 eV/Å without strain, and to 0.01 at each strain of the series. The saddle, to twice those forces, came from a minimum-mode search that tested its curvature and order once but not its ends, and was mostly followed by relaxations across that mode and our own Newton steps along it. HSE06 and PBEsol each moved the atoms again, without strain. Each method has its own lattice and elastic constants, and its cutoff's middle is 450 eV in r²SCAN, 390 eV in HSE06 and 390 eV in PBEsol. Each relaxed cell was searched for lower electronic states, with an open shell's net spin held. A strained one starts from the unstrained structure and magnetic order, so another form may come lower under strain. Dipoles come from the stress less the perfect supercell's, averaged over the defect's own symmetry. Charged formation energies have Kumagai and Oba's correction, with r²SCAN's static permittivity and its slope in the strain. Their dipoles take the band edge's own slope, in place of the program's estimated offset. A barrier is a plain difference of energies.", "known_error": "This kind missed its check against measurements. The main methods missed five measured migration volumes, all small, by 93% of their mean size on average. Only one was in a host with a gap, germanium, where r²SCAN has the right sign but over twice the size. No saddle's anisotropy was checked. A migration volume can depend on the supercell's size, mostly in oxides and Ge. In r²SCAN a larger supercell changed 13 of 77 migration volumes by over 10% and 0.5 Å³, with a median of 19% among those. Ten of them were among the 32 in oxides, and two among the five in Ge.", "definitions": "Strain and stress are positive in tension. The conventional cell's a lies along x and its b in the plane of x and y, and tensors are listed as xx, yy, zz, yz, xz and xy. The elastic dipole is minus the formation energy's slope in the strain, with the atoms' chemical potentials fixed. The relaxation volume is that energy's slope in the pressure, where 1 Å³ is 6.24 meV/GPa. It's the crystal's change of volume at a fixed number of sites. An atom's listed neighbours are only its nearest, and may leave out bonds that are over about a tenth longer. This ordered cell's [1 0 0] is zinc blende's [1 1 0]. A charged defect's values depend on where its electrons go, and have the Fermi level tied to the valence band's top unless they name the conduction band. Where a strain splits either edge, dipoles and slopes take its mean. The barrier is the saddle's energy over the lowest form's, which needn't lie beside it, and leaves out the defect's formation. The migration dipole is the saddle's less the mean over the lowest form's orientations, and a positive migration volume means that pressure raises the barrier. Under biaxial strain the crystal is a film on the named plane with a free face, and under uniaxial stress a bar along the named direction with free sides, both by linear elasticity. Slopes are for the printed orientation under each equivalent plane or direction. The series takes at each sign the one that lowers the energy most, as if the defect could turn, and does so for the form and the saddle separately, so it gives the easiest copy of this hop, which needn't be enough for long-range travel. The barrier's slopes hold only while a strain splits the lowest form's orientations by less than kT.", "notes": ["By the search, a change of spin on the way could lower the barrier.", "Another saddle on the path lay within 0.15 eV of this one, and could become the highest under strain.", "This charge needn't be the stable one at a given Fermi level.", "Without strain, one such path runs only within one plane, or any equivalent one, and the search found none as low that spreads further.", "In r²SCAN the program doubted the state or energy of the saddle (changed_orbitals).", "In r²SCAN the search for lower electronic states lowered the saddle by 0.13 eV, and the values are for that lower state."], "host_crystal": {"space_group": "P-4m2", "a_b_c_Å": {"r²SCAN": [4.153, 4.153, 5.922], "HSE06": [4.16, 4.16, 5.926], "PBEsol": [4.144, 4.144, 5.903]}, "volume_per_atom_Å3": {"r²SCAN": 25.54, "HSE06": 25.64, "PBEsol": 25.35}, "bulk_modulus_GPa": {"r²SCAN": 64, "HSE06": 64, "PBEsol": 61}, "elastic_constants_in_r²SCAN_GPa": {"C11": 118, "C12": 25, "C13": 48, "C33": 99, "C44": 46, "C66": 24}, "band_gap_eV": {"r²SCAN": 0.3, "HSE06": 0.61}, "gap_under_pressure_meV_per_GPa": {"r²SCAN": 96.0, "HSE06": 103.9}}, "lowest_form": {"charge": 2, "net_spin_μB": 0, "structure_in_r²SCAN": {"point_group_within_0.04_Å": "mm2", "in_words": "One Ru lies between the sites, with 2 Ga at 2.62 Å, 1 As at 2.64 Å, 4 As at 2.83 Å and 2 In at 2.86 Å.", "nearest_atoms_Å": ["Ru 0.00 0.00 0.00", "Ga 0.00 2.21 1.40", "Ga 0.00 -2.21 1.40", "As 0.00 0.00 2.64", "As 2.02 1.98 -0.04", "As -2.02 1.98 -0.04", "As 2.02 -1.98 -0.04", "As -2.02 -1.98 -0.04", "In 2.20 0.00 -1.82", "In -2.20 0.00 -1.82"]}, "Bader_charges_and_volumes_in_r²SCAN": "Ru +0.06 e and 19.1 Å³; the perfect host's As -0.80 e and 30.9 Å³; the perfect host's Ga +0.78 e and 17.3 Å³; the perfect host's In +0.83 e and 22.9 Å³", "elastic_dipole_eV": {"r²SCAN": [5.7, 1.5, -0.1, 0.0, 0.0, 0.0], "HSE06": [4.9, 1.3, -1.2, 0.0, 0.0, 0.0]}, "relaxation_volume_Å3": {"r²SCAN": 6.1, "HSE06": 4.4}, "relaxation_volume_with_the_Fermi_level_at_the_conduction_band_Å3": {"r²SCAN": 36.8, "HSE06": 37.7}}, "saddle": {"charge": 2, "net_spin_μB": 2, "structure_in_r²SCAN": {"point_group_within_0.04_Å": "1", "in_words": "One Ru lies between the sites, with 1 As at 2.38 Å, 2 Ga at 2.51 to 2.59 Å, 2 As at 2.56 to 2.58 Å and 1 In at 2.89 Å. The largest moments, in μB, are 1.31 on Ru.", "nearest_atoms_Å": ["Ru 0.00 0.00 0.00", "As -0.21 -0.62 -2.29", "Ga 2.32 -0.66 -0.69", "As -2.00 1.51 0.53", "As 1.98 1.53 0.63", "Ga -2.35 -0.68 -0.84", "In -0.01 1.52 2.46"]}, "Bader_charges_and_volumes_in_r²SCAN": "Ru -0.06 e and 20.0 Å³", "elastic_dipole_eV": {"r²SCAN": [6.4, 11.7, 6.2, -0.4, 0.3, -0.8], "HSE06": [5.2, 10.6, 6.4, -0.2, 0.6, 0.2]}, "relaxation_volume_Å3": {"r²SCAN": 20.4, "HSE06": 18.6}, "relaxation_volume_with_the_Fermi_level_at_the_conduction_band_Å3": {"r²SCAN": 51.2, "HSE06": 51.9}}, "hop": {"largest_moves_between_its_ends": "Ru by (0.0, 1.4, -0.8) Å", "barrier_eV": {"r²SCAN": 0.71, "HSE06": 0.77, "PBEsol": 0.77}, "migration_dipole_eV": {"r²SCAN": [2.8, 8.1, 6.4, -0.4, 0.3, -0.8], "HSE06": [2.1, 7.5, 7.5, -0.2, 0.6, 0.2], "PBEsol": [2.8, 7.1, 5.1, -0.4, 0.1, -1.1]}, "migration_volume_Å3": {"r²SCAN": 14.4, "HSE06": 14.2, "PBEsol": 13.0}, "slopes_of_the_barrier": {"meV_per_%_of_biaxial_strain": {"(0 0 1)": {"r²SCAN": -47, "HSE06": -25, "PBEsol": -47}}, "meV_per_%_of_strain_under_uniaxial_stress": {"[1 0 0]": {"r²SCAN": 4, "HSE06": 15, "PBEsol": 2}, "[0 1 0]": {"r²SCAN": -50, "HSE06": -40, "PBEsol": -45}}}, "classical_rates_with_an_assumed_prefactor_of_1e13_per_s": {"at_400_°C": {"log10_of_hops_per_s": {"r²SCAN": 7.7, "HSE06": 7.2, "PBEsol": 7.2}, "factor_at_1_GPa_of_pressure": {"r²SCAN": 0.21, "HSE06": 0.22, "PBEsol": 0.25}, "range_of_the_methods_in_decades": 0.4}}}, "agreement_of_the_methods": "Each of the defect's volumes and slopes has 2 to 3 methods. Of the 8 that aren't close to zero, they agree on every sign, and their range is a median 15% of the largest size.", "series_in_r²SCAN": {"hydrostatic_pressure": {"volume_change_%": [-1.5, 0.0, 1.5], "pressure_GPa": [1.0, 0.0, -0.92], "lowest_form": {"mean_distance_from_Ru_to_its_2_nearest_Ga_Å": [2.618, 2.62, 2.622]}, "saddle": {"mean_distance_from_Ru_to_its_3_nearest_As_Å": [2.496, 2.509, 2.523]}, "barrier_eV": [0.802, 0.715, 0.63]}, "biaxial_strain_on_(0 0 1)": {"strain_%": [-2.0, -1.0, 0.0, 1.0, 2.0], "stress_GPa": [-2.09, -1.0, 0.0, 0.94, 1.8], "volume_change_per_unit_strain": 1.04, "lowest_form": {"mean_distance_from_Ru_to_its_2_nearest_Ga_Å": [2.588, 2.604, 2.62, 2.635, 2.649]}, "saddle": {"mean_distance_from_Ru_to_its_3_nearest_As_Å": [2.483, 2.488, 2.509, 2.527, 2.535]}, "barrier_eV": [0.757, 0.746, 0.715, 0.643, 0.545]}, "uniaxial_stress_along_[1 0 0]_unless_another_is_named": {"strain_%": [-1.0, 0.0, 1.0], "stress_GPa": [-0.98, 0.0, 0.93], "volume_change_per_unit_strain": 0.51, "lowest_form": {"direction": ["[0 1 0]", null, "[1 0 0]"], "mean_distance_from_Ru_to_its_2_nearest_Ga_Å": [2.601, 2.62, 2.616]}, "saddle": {"direction": ["[1 0 0]", null, "[0 1 0]"], "mean_distance_from_Ru_to_its_3_nearest_As_Å": [2.495, 2.509, 2.515]}, "barrier_eV": [0.72, 0.715, 0.684]}}, "run_times": ["r²SCAN relaxation and search for lower states of the perfect supercell, in the DFT code (256 atoms): 312 s on 32 vCPUs (AMD EPYC).", "r²SCAN relaxation and search for lower states, in the DFT code (257 atoms): 1,368 s on 32 vCPUs (AMD EPYC 9755).", "r²SCAN relaxations and searches for lower states under strain of the perfect supercell, in the DFT code, 4 runs (256 atoms): 576 to 941 s each on 32 vCPUs (AMD EPYC).", "r²SCAN relaxations and searches for lower states under strain, in the DFT code (257 atoms): 8,292 s on 32 vCPUs (AMD EPYC).", "r²SCAN saddle search and search for lower states, in the DFT code (257 atoms): 15,350 s on 32 vCPUs (AMD EPYC).", "r²SCAN saddle searches and searches for lower states under strain, in the DFT code (257 atoms): 35,639 s on 32 vCPUs (AMD EPYC).", "HSE06 relaxation and search for lower states of the perfect supercell, in the DFT code (256 atoms): 104 s on one H200.", "HSE06 relaxation and search for lower states, in the DFT code (257 atoms): 178 s on one H100.", "HSE06 saddle search and search for lower states, in the DFT code (257 atoms): 3,956 s on one H100.", "PBEsol relaxation and search for lower states of the perfect supercell, in the DFT code (256 atoms): 207 s on 32 vCPUs (AMD EPYC).", "PBEsol relaxation and search for lower states, in the DFT code (257 atoms): 440 s on 32 vCPUs (Intel Xeon 6975P-C).", "PBEsol saddle search and search for lower states, in the DFT code (257 atoms): 2,512 s on 32 vCPUs (AMD EPYC 9755)."]}